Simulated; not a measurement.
{"formula": "RuRhP", "space_group": "Pnma", "property": "relaxed structure and formation energy", "method": {"name": "r²SCAN", "program": "dft", "known_error": "On compounds other than oxides and halides in our tests, it missed measured formation enthalpies by 0.06 eV per atom and volumes by 1.6% on average. Its competing phases and elements may have used any of our builds. Put on one zero, their energies agreed within 0.13 meV per atom in nine of ten, but about one magnetic run in fifty ended in another state."}, "notes": ["A learned potential took the relaxation's first steps, and DFT finished it. No distortion of lower symmetry was looked for, except any that an order of spins or orbitals brings, so the crystal may be unstable against one.", "The hull is built from a list of measured and predicted phases of these elements, in the same method. Most of those were relaxed by a learned potential and then loosely by DFT, which in a few left the potential's cell as it was.", "In our tests the cohesive energies of 22 transition metals missed by 0.4 eV per atom on average, and a compound carries its elements' errors in proportion.", "The states at the Fermi level are averaged over about 0.1 eV.", "The formation energy is relative to hcp Ru, fcc Rh and black P (measured enthalpies usually start from red P or else from white P, which lies higher).", "Our list of phases has no other structure of this formula, so none was compared."], "values": {"formation_energy_eV_per_atom": -0.567, "energy_above_hull_meV_per_atom": 88, "cohesive_energy_eV_per_atom": 5.61, "band_gap_eV": 0.0, "states_at_fermi_level_per_eV_per_atom": 0.49, "unenhanced_sommerfeld_coefficient_mJ_per_K2_per_mol_of_atoms": 1.14, "density_g_per_cm3": 9.8, "volume_Å3_per_atom": 13.27, "magnetic_order": "none", "dimensions_of_bonding": 3, "is_polar": false, "nearest_neighbours_Å": {"Ru–P": 2.26, "Rh–P": 2.31}, "neighbours": {"Ru": "4 P (1 at 2.26, 1 at 2.31 and 2 at 2.36 Å), 2 Ru at 2.78 Å and 6 Rh at 2.78 to 2.90 Å [RuP₄ tetrahedron, angles 102 to 115°]", "Rh": "5 P (1 at 2.31, 2 at 2.71 and 2 at 2.73 Å), 6 Ru at 2.78 to 2.90 Å and 2 Rh at 2.93 Å", "P": "4 Ru (1 at 2.26, 1 at 2.31 and 2 at 2.36 Å) and 5 Rh (1 at 2.31, 2 at 2.71 and 2 at 2.73 Å)"}, "lowest_mixture_of_other_formulas": [{"formula": "Ru2RhP2", "space_group": "P-3m1", "share_of_atoms": 0.556, "formation_energy_eV_per_atom": -0.671, "structure_is_from": "our own calculations"}, {"formula": "Rh2P", "space_group": "Fm-3m", "share_of_atoms": 0.333, "formation_energy_eV_per_atom": -0.844, "structure_is_from": "the Materials Project"}, {"formula": "Ru", "share_of_atoms": 0.111}], "energy_above_that_mixture_meV_per_atom": 88}, "structure": {"cell": {"a": 6.103, "b": 3.855, "c": 6.769}, "sites": [["Ru", "4c", 0.1443, 0.25, 0.0698], ["Rh", "4c", 0.0429, 0.25, 0.6581], ["P", "4c", 0.2696, 0.25, 0.384]], "relaxed_in": "r²SCAN", "before_relaxation": {"source": "a calculated one from the Alexandria database", "space_group": "Pnma", "cell": {"a": 6.116, "b": 3.881, "c": 6.847}, "sites": [["Ru", "4c", 0.1442, 0.25, 0.0713], ["Rh", "4c", 0.039, 0.25, 0.6596], ["P", "4c", 0.267, 0.25, 0.3853]]}}, "notes_on_the_results": {"notes": ["Through its 4 P, Ru shares edges with 2 Ru and 6 Rh, and corners with 8 Ru (Ru–P–Ru 109 to 125°) and 8 Rh. Through its 5 P, Rh shares edges with 6 Ru and 6 Rh, and corners with 8 Ru and 8 Rh (Rh–P–Rh 135 to 138°).", "No lower state came from starting with parallel or opposed spins."]}, "run_times": {"relaxation_and_ground_state": ["The learned potential PET-MAD, first guess at the structure, which DFT may not use (12 atoms): 13 s on 4 vCPUs (Intel Xeon).", "r²SCAN single point, 9 runs (12 atoms): from 12 s (224 k-points, light settings) to 51 s (224 k-points, spin-polarised, light settings) on 4 vCPUs (Intel Xeon), summing to 3.8 min.", "r²SCAN single point, 3 runs (spin-polarised, light settings): from 15 s (12 atoms, 224 k-points) to 32 s (24 atoms, 120 k-points) on 16 vCPUs (Intel Xeon), summing to 71 s.", "r²SCAN relaxation (12 atoms, 224 k-points, 7 steps): 27 s on 16 vCPUs (Intel Xeon).", "r²SCAN single point with band energies (12 atoms, 280 k-points, bands at 255 k-points): 11 s on 16 vCPUs (Intel Xeon).", "Together these used 45 vCPU-minutes."]}}